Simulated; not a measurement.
{"series": "Ag on Nb's site in different crystals", "what_changes": "the host, in order of its band gap", "about": "These values are gathered from the members' own records, and the series may have further members that aren't given here. A pair of members is compared in the methods that have both. The methods disagree on it if two put it in opposite orders, each by more than any stated margin, and it's otherwise too close to tell if one is within that margin. Signs are counted likewise. A percentage is null where the mean size is within the margin. Agreement between methods doesn't show that they're right.", "quantities": [{"quantity": "formation energy from the elements at 0 K, with the Fermi level in mid-gap, in eV", "methods_and_checks": ["The guest comes from its element at 0 K, and any atom that it replaces returns to its own, so no compound limits their chemical potentials. The Fermi level is in the middle of HSE06's gap, and each method has its own lowest charge there. The elements have r²SCAN's structures and magnetic orders in each method, but for weak moments and moves worth under 0.05 eV, and any change that r²SCAN found in a larger supercell is added in each. Unless it's noted otherwise, the r²SCAN and rev-vdW-DF2 values are VASP's, shifted by our DFT code's difference from it on single points in r²SCAN. The HSE06 value comes from the same code and supercells as its levels, with no dispersion forces. The rev-vdW-DF2 value comes from single points in VASP on r²SCAN's structures and spins, at each charge within 0.5 eV of the lowest in r²SCAN. HSE06's and rev-vdW-DF2's formation energies haven't been checked against measurements."], "members": [{"member": "Nb2O5 (C2/c)", "note": "The shift of VASP's values is 0.44 eV upwards. At a charge of +6 the larger supercell gave no usable energy for its lowest state. It was also given starting structures that our other runs suggested, which other members may have lacked.", "r²SCAN": 11.88, "rev-vdW-DF2": 11.39}, {"member": "LiNbO3 (R3c)", "note": "The charge in mid-gap is −2 in r²SCAN, −3 in HSE06, −2 in rev-vdW-DF2. HSE06's value rests on elemental Nb, and a hybrid is poorly suited to a metal with partly filled d bands. The shift of VASP's values is 0.58 eV upwards. It has no larger supercell. It was also given starting structures that our other runs suggested, which other members may have lacked.", "r²SCAN": 11.69, "HSE06": 11.86, "rev-vdW-DF2": 11.23}], "agreement": {"margin": 0.1, "all methods": {"on_each_member's_sign": {"agree": 2, "disagree": 0}, "on_each_pair's_order": {"agree": 1, "disagree": 0}}, "rev-vdW-DF2 against r²SCAN": {"on_each_member's_sign": {"agree": 2, "disagree": 0}, "on_each_pair's_order": {"agree": 1, "disagree": 0}, "mean_difference": -0.475, "mean_absolute_difference_as_percent_of_the_mean_size": 4.0, "mean_absolute_difference_in_changes_between_members_as_percent_of_their_mean_size": 15.8}}}]}